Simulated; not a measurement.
{"formula": "Rh2Pt6Cu", "space_group": "C2/m", "property": "plasma frequency and Fermi velocity", "method": {"name": "r²SCAN", "program": "The DFT code and BoltzTraP2 26.3.1", "known_error": "In our tests on 28 metals, its plasma frequencies missed the measured ones by 13% in the median and were mostly too high, most of all in the magnets Fe and FeSn, at 1.7 and 2.6 times the measured."}, "notes": ["BoltzTraP2 interpolated the bands from 9434 irreducible k-points. The sums over the Fermi surface are at 300 K, without spin–orbit coupling. The plasma frequency is Drude's, unscreened. All electrons are taken to have one mean free path λ, which isn't calculated. Correlations that make electrons heavier are left out.", "These are the figures of the magnetic order that is given, and can change much with that order.", "The remaining notes are on the crystal's structure and ground state.", "The magnetic orders were compared without spin–orbit coupling, which is strong on Rh, and can change which is lowest.", "r²SCAN can give a metal moments that are too large, or that the real one lacks, and can choose the wrong order."], "structure": {"cell": {"a": 8.688, "b": 3.869, "c": 8.262, "beta": 108.49}, "sites": [["Rh", "4i", 0.3351, 0, 0.7805], ["Pt", "4i", 0.0021, 0, 0.6764], ["Pt", "4i", 0.332, 0, 0.1053], ["Pt", "4i", 0.3332, 0, 0.4444], ["Cu", "2a", 0, 0, 0]], "relaxed_in": "r²SCAN", "starting_structure": "a calculated one from the Alexandria database"}, "values": {"plasma_frequency_eV": 4.59, "rms_fermi_velocity_1e5_m_per_s": 3.21, "resistivity_times_mean_free_path_1e-16_ohm_m2": 8.81, "lowest_plasma_frequency_eV": 4.0, "highest_plasma_frequency_eV": 5.09, "resistivity_times_mean_free_path_along_best_axis_1e-16_ohm_m2": 7.69, "resistivity_times_mean_free_path_along_worst_axis_1e-16_ohm_m2": 10.8, "spin_polarisation_of_current_percent": 12}, "ground_state": {"method": "r²SCAN", "program": "dft", "energy_above_hull_meV_per_atom": 31, "magnetic_order": "ferromagnetic"}, "notes_on_the_results": {"notes": ["The plasma frequency is 5.09 eV at 7° from the normal to the ab plane, 4.61 along b and 4.00 at 7° from a, with a root mean square of 4.59.", "The resistivity times λ is 7.69 × 10⁻¹⁶ Ω m² at 7° from the normal to the ab plane, 8.47 along b and 10.8 at 7° from a, with a harmonic mean of 8.81.", "The mean plasma frequency is 3.43 eV for the majority spin and 3.05 eV for the minority spin, which add in squares. In these sums the two spins have 0.51 and 0.63 states per eV and atom, with root-mean-square velocities of 3.58 and 2.87 × 10⁵ m/s. With one relaxation time, the current's spin polarisation is 12%, in favour of the majority spin."]}, "run_times": {"this_property": ["r²SCAN single point with band energies, 36 runs (9 atoms, 784 k-points, spin-polarised): from 30 s (bands at 367 k-points) to 52 s (bands at 320 k-points) on 16 vCPUs (AMD EPYC), summing to 24 min.", "BoltzTraP2, band interpolation and Boltzmann transport, 3 runs (9 atoms, 19 bands): from 12 s (164 irreducible k-points) to 25 s (1,101 irreducible k-points) on 4 vCPUs (AMD EPYC), summing to 54 s.", "BoltzTraP2, band interpolation and Boltzmann transport, 2 runs (9 atoms, 19 bands): 63 s (3,232 irreducible k-points) and 4.8 min (9,434 irreducible k-points) on 32 vCPUs (AMD EPYC).", "Together these used 9.7 vCPU-hours."]}}